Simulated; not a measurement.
{"formula": "Si2CN4", "space_group": "Aea2", "property": "a dopant's or impurity's charge states, levels and formation energy", "of": {"defect": "Pt on Si's site"}, "series": ["Guests on Si's site in Si2CN4 (Aea2)", "Pt on Si's site in different crystals"], "results": {"r²SCAN": {"method": {"name": "r²SCAN supercell at one k-point, searched from several starting structures in PBEsol, corrected for its size, and set against HSE06's band edges", "program": "VASP 6.6.1 for the supercells and the alignment of the band edges, and our DFT code for the host's permittivities, gap in HSE06 and competing phases, with our own scripts for the search, the relaxations and the size correction", "known_error": "As it's run here, against 33 measured levels of 4d and 5d metals on a site (21 in Si or Ge), this method was 0.18 eV off on average, or 14% of the gap (35% at worst), and mostly too high, where guessing mid-gap is 26% off. Any that it didn't find in the gap (5) count as at its edge. That passed our mark. The tests of the method as it's run here weren't blind: the calculation, and our rules for which values count, were refined after results on those cases had been seen, though nothing was fitted to them. Formation energies were checked only for 8 interstitial 3d metals in Si, and were 0.43 eV (16%) from measured ones on average, and mostly too low.", "formation_energies": "They are VASP's, all lowered by 0.04 eV, which is our DFT code's difference from it on single points at a charge of −1, each with its own elements. That is because VASP's PAW files here are lighter."}, "values": {"host_band_gap_in_HSE06_eV": 5.77, "stable_charges": [2, 1, 0, -1, -2, -3, -4], "transition_levels": [{"charges": "+2/+1", "above_valence_band_eV": 0.06, "below_conduction_band_eV": 5.72}, {"charges": "+1/0", "above_valence_band_eV": 0.94, "below_conduction_band_eV": 4.84}, {"charges": "0/-1", "above_valence_band_eV": 2.32, "below_conduction_band_eV": 3.45}, {"charges": "-1/-2", "above_valence_band_eV": 3.56, "below_conduction_band_eV": 2.21}, {"charges": "-2/-3", "above_valence_band_eV": 4.59, "below_conduction_band_eV": 1.19}, {"charges": "-3/-4", "above_valence_band_eV": 5.39, "below_conduction_band_eV": 0.38}], "formation_energy_with_fermi_level_at_valence_band_top_eV": {"+2": 3.95, "+1": 4.01, "0": 4.95, "-1": 7.27, "-2": 10.83, "-3": 15.42, "-4": 20.81}, "formation_energy_with_fermi_level_in_mid_gap_eV": 4.38, "growth_for_these_energies": {"chemical_potentials_from_elements_at_0_K_eV": {"Pt": 0.0, "Si": -2.98}, "in_equilibrium_with": ["the phases into which the crystal would decompose, in its place", "elemental Pt", "solid Si₃N₄ from the Materials Project"]}, "unpaired_electrons": {"+2": 0, "+1": 1, "0": 0, "-1": 1, "-2": 2, "-3": 1, "-4": 0}, "capture_of_a_carrier": {"charge_before": 0, "captures": "electron", "zero_phonon_line_eV": 3.45, "relaxation_energy_eV": 0.68, "mean_phonon_energy_meV": 103, "huang_rhys_factor": 6.6, "classical_barrier_to_nonradiative_capture_eV": 2.81, "emission_peak_if_radiative_eV": 2.77, "emission_width_at_300_K_eV": 0.63}}, "bader_charges": {"method": "Bader's partition of r²SCAN's density in our DFT code, on VASP's structures and spins, in units of e. They are usually much smaller than formal charges.", "by_the_cell's_charge": {"+2": {"guest": 1.37, "atom_that_it_replaces": 3.25, "nearest_neighbours": [{"element": "N", "count": 4, "mean_charge": -1.56, "in_the_perfect_crystal": -2.26}]}, "+1": {"guest": 1.29, "atom_that_it_replaces": 3.25, "nearest_neighbours": [{"element": "N", "count": 4, "mean_charge": -1.65, "in_the_perfect_crystal": -2.26}]}, "0": {"guest": 1.21, "atom_that_it_replaces": 3.25, "nearest_neighbours": [{"element": "N", "count": 5, "mean_charge": -1.73, "in_the_perfect_crystal": -2.17}]}, "−1": {"guest": 1.02, "atom_that_it_replaces": 3.25, "nearest_neighbours": [{"element": "N", "count": 4, "mean_charge": -1.86, "in_the_perfect_crystal": -2.26}]}, "−2": {"guest": 0.71, "atom_that_it_replaces": 3.25, "nearest_neighbours": [{"element": "N", "count": 4, "mean_charge": -1.93, "in_the_perfect_crystal": -2.26}]}, "−3": {"guest": 0.44, "atom_that_it_replaces": 3.25, "nearest_neighbours": [{"element": "C", "count": 1, "mean_charge": 1.37, "in_the_perfect_crystal": 1.94}, {"element": "N", "count": 3, "mean_charge": -1.85, "in_the_perfect_crystal": -2.21}]}, "−4": {"guest": -0.33, "atom_that_it_replaces": 3.25, "nearest_neighbours": [{"element": "Si", "count": 2, "mean_charge": 3.13, "in_the_perfect_crystal": 3.25}, {"element": "N", "count": 2, "mean_charge": -1.72, "in_the_perfect_crystal": -2.11}]}}}, "second_code": {"method": "Our DFT code repeated the stable states in r²SCAN as single points on VASP's structures and spins, with its own PAW files and its own energies of the elements. It then searched each for a lower electronic state, with the spin free and the atoms held. The structures, the band edges, any change in a larger supercell and any hydrogen-like estimate are taken from the first calculation, so those aren't checked.", "levels_above_valence_band": {"(+2/+1)": {"VASP_eV": 0.06, "dft_eV": 0.07, "difference_as_percent_of_the_gap": 0.3}, "(+1/0)": {"VASP_eV": 0.94, "dft_eV": 0.96, "difference_as_percent_of_the_gap": 0.4}, "(0/−1)": {"VASP_eV": 2.32, "dft_eV": 2.32, "difference_as_percent_of_the_gap": -0.1}, "(−1/−2)": {"VASP_eV": 3.56, "dft_eV": 3.56, "difference_as_percent_of_the_gap": -0.1}, "(−2/−3)": {"VASP_eV": 4.59, "dft_eV": 4.58, "difference_as_percent_of_the_gap": -0.1}, "(−3/−4)": {"VASP_eV": 5.39, "dft_eV": 5.34, "difference_as_percent_of_the_gap": -0.9}}, "formation_energy_from_the_elements_in_mid_gap": {"VASP_eV": 7.4, "dft_eV": 7.36, "difference_as_percent": -0.6}, "search_by_charge": {"+2": "It found no state more than 0.05 eV lower.", "+1": "It found no state more than 0.05 eV lower.", "0": "It found no state more than 0.05 eV lower.", "−1": "It found no state more than 0.05 eV lower.", "−2": "It found no state more than 0.05 eV lower.", "−3": "It found no state more than 0.05 eV lower.", "−4": "It found no state more than 0.05 eV lower."}}, "g0w0": {"method": "Our DFT code ran G₀W₀ from r²SCAN, without spin–orbit coupling, on the host's own cell, with a k-mesh of 3×3×3, and on the defect's closed shells, with the supercell's 84 sites and one k-point. A closed shell's quasiparticle gives the level with the atoms held, and our own code corrects that for the cell's size, taking its charge as a point. VASP's energy of the relaxation that follows is added where an electron leaves, and subtracted where one arrives. A level that takes several electrons at once is the mean of its steps. These levels weren't converged in the cell's size or checked against measurements, and a d or f level can depend strongly on the functional from which G₀W₀ starts.", "host's_gap_eV": 7.07, "levels": {"(+2/+1)": {"r²SCAN's_level_as_percent_of_HSE06's_gap": 1, "doubt": "Our DFT code warned of this quasiparticle, or it mixes several of r²SCAN's orbitals.", "G₀W₀'s_level_above_its_valence_band_eV": 0.17, "as_percent_of_its_gap": 2, "steps": [{"from_charge": 2, "to_charge": 1, "G₀W₀'s_level_with_the_atoms_held_eV": 0.53, "r²SCAN's_relaxation_energy_eV": 0.37}]}, "(+1/0)": {"r²SCAN's_level_as_percent_of_HSE06's_gap": 16, "G₀W₀'s_level_above_its_valence_band_eV": 1.31, "as_percent_of_its_gap": 19, "steps": [{"from_charge": 0, "to_charge": 1, "G₀W₀'s_level_with_the_atoms_held_eV": 0.81, "r²SCAN's_relaxation_energy_eV": 0.5}]}, "(0/−1)": {"r²SCAN's_level_as_percent_of_HSE06's_gap": 40, "G₀W₀'s_level_above_its_valence_band_eV": 2.68, "as_percent_of_its_gap": 38, "steps": [{"from_charge": 0, "to_charge": -1, "G₀W₀'s_level_with_the_atoms_held_eV": 3.36, "r²SCAN's_relaxation_energy_eV": 0.68}]}, "(−3/−4)": {"r²SCAN's_level_as_percent_of_HSE06's_gap": 93, "G₀W₀'s_level_above_its_valence_band_eV": 6.02, "as_percent_of_its_gap": 85, "steps": [{"from_charge": -4, "to_charge": -3, "G₀W₀'s_level_with_the_atoms_held_eV": 4.73, "r²SCAN's_relaxation_energy_eV": 1.29}]}}}}, "HSE06": {"method": {"name": "HSE06 supercell at one k-point, with the atoms relaxed from where r²SCAN left them after a search in PBEsol, and also from where the other hybrid did, and corrected for its size", "program": "Our DFT code, after the semilocal runs in VASP 6.6.1, with our own scripts for the search, the relaxations and the size correction", "known_error": "As it's run here, against 33 measured levels of 4d and 5d metals on a site (21 in Si or Ge), this method was 0.12 eV off on average, or 10% of the gap (32% at worst), and mostly too high, where guessing mid-gap is 26% off. Any that it didn't find in the gap (6) count as at its edge. That passed our mark. The tests of the method as it's run here weren't blind: the calculation, and our rules for which values count, were refined after results on those cases had been seen, though nothing was fitted to them."}, "values": {"host_band_gap_eV": 5.78, "stable_charges": [1, 0, -1, -2, -3, -4], "transition_levels": [{"charges": "+1/0", "above_valence_band_eV": 0.62, "below_conduction_band_eV": 5.16}, {"charges": "0/-1", "above_valence_band_eV": 2.17, "below_conduction_band_eV": 3.62}, {"charges": "-1/-2", "above_valence_band_eV": 3.51, "below_conduction_band_eV": 2.28}, {"charges": "-2/-3", "above_valence_band_eV": 4.64, "below_conduction_band_eV": 1.14}, {"charges": "-3/-4", "above_valence_band_eV": 5.31, "below_conduction_band_eV": 0.47}], "capture_of_a_carrier": {"charge_before": -2, "captures": "hole", "zero_phonon_line_eV": 3.51, "relaxation_energy_eV": 0.76, "mean_phonon_energy_meV": 90, "huang_rhys_factor": null, "classical_barrier_to_nonradiative_capture_eV": 2.5, "emission_peak_if_radiative_eV": 2.75, "emission_width_at_300_K_eV": 0.63}}}, "DD-RSH-CAM": {"method": {"name": "DD-RSH-CAM supercell at one k-point, with the atoms relaxed from where r²SCAN left them after a search in PBEsol, and also from where the other hybrid did, and corrected for its size", "program": "Our DFT code, after the semilocal runs in VASP 6.6.1, with our own scripts for the search, the relaxations and the size correction", "known_error": "As it's run here, against 31 measured levels of 4d and 5d metals on a site (21 in Si or Ge), this method was 0.17 eV off on average, or 13% of the gap (32% at worst), and mostly too high, where guessing mid-gap is 25% off. Any that it didn't find in the gap (6) count as at its edge. That passed our mark. It gave no value for 2 more. The tests of the method as it's run here weren't blind: the calculation, and our rules for which values count, were refined after results on those cases had been seen, though nothing was fitted to them."}, "values": {"host_band_gap_eV": 7.46, "stable_charges": [2, 1, 0, -1, -2, -3, -4], "transition_levels": [{"charges": "+2/+1", "above_valence_band_eV": 0.26, "below_conduction_band_eV": 7.19}, {"charges": "+1/0", "above_valence_band_eV": 1.35, "below_conduction_band_eV": 6.11}, {"charges": "0/-1", "above_valence_band_eV": 2.75, "below_conduction_band_eV": 4.7}, {"charges": "-1/-2", "above_valence_band_eV": 4.14, "below_conduction_band_eV": 3.32}, {"charges": "-2/-3", "above_valence_band_eV": 5.8, "below_conduction_band_eV": 1.66}, {"charges": "-3/-4", "above_valence_band_eV": 6.59, "below_conduction_band_eV": 0.86}], "capture_of_a_carrier": {"charge_before": -2, "captures": "hole", "zero_phonon_line_eV": 4.14, "relaxation_energy_eV": 0.83, "mean_phonon_energy_meV": 98, "huang_rhys_factor": null, "classical_barrier_to_nonradiative_capture_eV": 3.29, "emission_peak_if_radiative_eV": 3.31, "emission_width_at_300_K_eV": 0.69}}}}, "agreement": "The functionals r²SCAN, HSE06 and DD-RSH-CAM agree that this defect can turn positive (a donor level) or negative (an acceptor level), but not on its charges: in r²SCAN and DD-RSH-CAM it is stable at a charge of +2, +1, 0, −1, −2, −3 and −4; in HSE06 at +1, 0, −1, −2, −3 and −4. A level counts here however deep it is, and needn't dope the crystal. Of the levels that can be compared, (+1/0) differs most: r²SCAN, HSE06 and DD-RSH-CAM put it 16%, 11% and 18% of the way up their gaps, and differ by 7% of the gap. These results aren't independent: the hybrids start from r²SCAN's structures and spins, or from each other's, and try no other charge, and r²SCAN takes HSE06's band edges. At a charge of −3 the two hybrids ended in different structures. Each tried the other's only where its notes say so, and no value of r²SCAN's comes from either.", "formation_energy_from_the_elements_in_mid_gap": {"about": "The guest comes from its element at 0 K, and any atom that it replaces returns to its own, so no compound limits their chemical potentials. The Fermi level is in the middle of HSE06's gap, and each method has its own lowest charge there. The elements have r²SCAN's structures and magnetic orders in each method, but for weak moments and moves worth under 0.05 eV, and any change that r²SCAN found in a larger supercell is added in each. Unless it's noted otherwise, the r²SCAN and rev-vdW-DF2 values are VASP's, shifted by our DFT code's difference from it on single points in r²SCAN. The HSE06 value comes from the same code and supercells as its levels, with no dispersion forces. The rev-vdW-DF2 value comes from single points in VASP on r²SCAN's structures and spins, at each charge within 0.5 eV of the lowest in r²SCAN. HSE06's and rev-vdW-DF2's formation energies haven't been checked against measurements. HSE06's value rests on elemental Pt, and a hybrid is poorly suited to a metal with partly filled d bands.", "r²SCAN": {"program": "VASP, shifted towards our DFT code", "charge": -1, "energy_eV": 7.36}, "HSE06": {"program": "our DFT code", "charge": -1, "energy_eV": 7.22, "by_charge_with_fermi_level_at_valence_band_top_eV": {"+1": 7.32, "0": 7.94, "−1": 10.11, "−2": 13.61, "−3": 18.25, "−4": 23.56}}, "rev-vdW-DF2": {"program": "VASP, shifted towards our DFT code", "charge": -1, "energy_eV": 7.0}, "agreement": {"on_the_sign": "they agree", "spread_eV": 0.36, "spread_as_percent_of_the_mean_size": 5}}, "explaining_quantities": {"about": "These are for the first supercell, and the charges that came out stable, except those whose energy is only an estimate. Each functional relaxes from the last one's structure, and stops once it's predicted to gain under 8 meV more (16 in r²SCAN, after its first step), so distances may be a few hundredths of an Å off its own minimum, or still the last one's. One k-point can split bonds that should be equal, by as much as 6% for a soft centre in a narrow gap, and so a splitting of that size doesn't show a real distortion. A guest's move off its site may be false too. Orbitals are Kohn–Sham ones at the supercell's one k-point, which misses the band edges, and count from that functional's own valence-band top with no correction for the cell's charge, so they aren't transition levels. The nearest atoms needn't all be bonded.", "host_band_edges_on_r²SCAN's_structure_with_the_mean_potentials_aligned": {"r²SCAN": {"valence_band_top_eV": 0.0, "conduction_band_bottom_eV": 4.94}, "HSE06": {"valence_band_top_eV": -0.61, "conduction_band_bottom_eV": 5.17}}, "host_static_permittivity_in_r²SCAN_principal_values": [5.0, 5.1, 8.9], "r²SCAN": {"moments_and_shares": "within VASP's atomic spheres", "nearest_atoms_of_the_replaced_atom_Å": {"N": [1.69, 1.72, 1.73, 1.73]}, "by_charge": {"+2": {"nearest_atoms_Å": {"N": [1.88, 1.94, 1.95, 1.98]}, "guest_off_its_site_Å": 0.33, "largest_move_of_a_host_atom_Å": 0.76, "the_cell's_moment_μB": 0, "highest_filled_orbital": {"eV": -0.04, "percent_on_the_guest": 3}, "lowest_empty_orbital": {"eV": 0.21, "percent_on_the_guest": 33}}, "+1": {"nearest_atoms_Å": {"N": [1.92, 1.97, 1.99, 2.01]}, "guest_off_its_site_Å": 0.39, "largest_move_of_a_host_atom_Å": 0.78, "the_cell's_moment_μB": 1, "moment_on_the_guest_μB": 0.3, "highest_filled_orbital": {"eV": 0.07, "percent_on_the_guest": 28}, "lowest_empty_orbital": {"eV": 0.67, "percent_on_the_guest": 40}}, "0": {"nearest_atoms_Å": {"N": [2.0, 2.01, 2.02, 2.03, 2.44]}, "guest_off_its_site_Å": 0.46, "largest_move_of_a_host_atom_Å": 0.95, "the_cell's_moment_μB": 0, "highest_filled_orbital": {"eV": 0.49, "percent_on_the_guest": 30}, "lowest_empty_orbital": {"eV": 1.57, "percent_on_the_guest": 56}}, "-1": {"nearest_atoms_Å": {"N": [2.02, 2.03, 2.05, 2.18, 2.48]}, "guest_off_its_site_Å": 0.55, "largest_move_of_a_host_atom_Å": 1.01, "the_cell's_moment_μB": 1, "moment_on_the_guest_μB": 0.52, "highest_filled_orbital": {"eV": 1.37, "percent_on_the_guest": 54}, "lowest_empty_orbital": {"eV": 2.7, "percent_on_the_guest": 66}}, "-2": {"nearest_atoms_Å": {"N": [2.06, 2.09, 2.19, 2.2]}, "guest_off_its_site_Å": 0.65, "largest_move_of_a_host_atom_Å": 1.3, "the_cell's_moment_μB": 2, "moment_on_the_guest_μB": 1.12, "highest_filled_orbital": {"eV": 2.07, "percent_on_the_guest": 59}, "lowest_empty_orbital": {"eV": 3.2, "percent_on_the_guest": 75}}, "-3": {"nearest_atoms_Å": {"N": [2.03, 2.14, 2.24], "C": [2.1]}, "guest_off_its_site_Å": 0.95, "largest_move_of_a_host_atom_Å": 1.5, "the_cell's_moment_μB": 1, "moment_on_the_guest_μB": 0.59, "highest_filled_orbital": {"eV": 2.42, "percent_on_the_guest": 59}, "lowest_empty_orbital": {"eV": 3.68, "percent_on_the_guest": 71}}, "-4": {"nearest_atoms_Å": {"N": [1.98, 2.12], "Si": [2.31, 2.37]}, "guest_off_its_site_Å": 0.96, "largest_move_of_a_host_atom_Å": 1.18, "the_cell's_moment_μB": 0, "highest_filled_orbital": {"eV": 2.33, "percent_on_the_guest": 64}, "lowest_empty_orbital": {"eV": 5.1, "percent_on_the_guest": 0}}}}, "HSE06": {"moments_and_shares": "Hirshfeld's and Voronoi's, in our DFT code", "nearest_atoms_of_the_replaced_atom_Å": {"N": [1.69, 1.72, 1.73, 1.73]}, "by_charge": {"+1": {"nearest_atoms_Å": {"N": [1.89, 1.93, 1.97, 1.98]}, "guest_off_its_site_Å": 0.38, "largest_move_of_a_host_atom_Å": 0.74, "the_cell's_moment_μB": 1, "moment_on_the_guest_μB": 0.32, "highest_filled_orbital": {"eV": 0.02, "percent_on_the_guest": 14}, "lowest_empty_orbital": {"eV": 1.47, "percent_on_the_guest": 29}}, "0": {"nearest_atoms_Å": {"N": [1.98, 1.98, 2.0, 2.0, 2.44]}, "guest_off_its_site_Å": 0.45, "largest_move_of_a_host_atom_Å": 0.93, "the_cell's_moment_μB": 0, "highest_filled_orbital": {"eV": 0.47, "percent_on_the_guest": 16}, "lowest_empty_orbital": {"eV": 2.53, "percent_on_the_guest": 46}}, "-1": {"nearest_atoms_Å": {"N": [2.01, 2.01, 2.03, 2.15, 2.5]}, "guest_off_its_site_Å": 0.53, "largest_move_of_a_host_atom_Å": 0.99, "the_cell's_moment_μB": 1, "moment_on_the_guest_μB": 0.6, "highest_filled_orbital": {"eV": 1.36, "percent_on_the_guest": 41}, "lowest_empty_orbital": {"eV": 3.68, "percent_on_the_guest": 53}}, "-2": {"nearest_atoms_Å": {"N": [2.06, 2.08, 2.18, 2.2]}, "guest_off_its_site_Å": 0.63, "largest_move_of_a_host_atom_Å": 1.26, "the_cell's_moment_μB": 2, "moment_on_the_guest_μB": 1.31, "highest_filled_orbital": {"eV": 2.17, "percent_on_the_guest": 47}, "lowest_empty_orbital": {"eV": 4.27, "percent_on_the_guest": 61}}, "-3": {"nearest_atoms_Å": {"N": [2.04, 2.11, 2.22], "C": [2.19]}, "guest_off_its_site_Å": 0.92, "largest_move_of_a_host_atom_Å": 1.43, "the_cell's_moment_μB": 1, "moment_on_the_guest_μB": 0.66, "highest_filled_orbital": {"eV": 2.53, "percent_on_the_guest": 46}, "lowest_empty_orbital": {"eV": 4.89, "percent_on_the_guest": 56}}, "-4": {"nearest_atoms_Å": {"N": [1.97, 2.1], "Si": [2.32, 2.39]}, "guest_off_its_site_Å": 1.0, "largest_move_of_a_host_atom_Å": 1.12, "the_cell's_moment_μB": 0, "highest_filled_orbital": {"eV": 2.5, "percent_on_the_guest": 48}, "lowest_empty_orbital": {"eV": 5.98, "percent_on_the_guest": 0}}}}, "DD-RSH-CAM": {"moments_and_shares": "Hirshfeld's and Voronoi's, in our DFT code", "nearest_atoms_of_the_replaced_atom_Å": {"N": [1.69, 1.72, 1.73, 1.73]}, "by_charge": {"+2": {"nearest_atoms_Å": {"N": [1.86, 1.9, 1.92, 1.94]}, "guest_off_its_site_Å": 0.28, "largest_move_of_a_host_atom_Å": 0.77, "the_cell's_moment_μB": 0, "moment_on_the_guest_μB": -0.19, "highest_filled_orbital": {"eV": -0.08, "percent_on_the_guest": 0}, "lowest_empty_orbital": {"eV": 2.34, "percent_on_the_guest": 28}}, "+1": {"nearest_atoms_Å": {"N": [1.91, 1.93, 1.96, 1.97]}, "guest_off_its_site_Å": 0.36, "largest_move_of_a_host_atom_Å": 0.87, "the_cell's_moment_μB": 1, "moment_on_the_guest_μB": 0.2, "highest_filled_orbital": {"eV": -0.02, "percent_on_the_guest": 6}, "lowest_empty_orbital": {"eV": 3.16, "percent_on_the_guest": 18}}, "0": {"nearest_atoms_Å": {"N": [1.96, 1.97, 1.98, 2.0]}, "guest_off_its_site_Å": 0.41, "largest_move_of_a_host_atom_Å": 0.96, "the_cell's_moment_μB": 0, "highest_filled_orbital": {"eV": 0.41, "percent_on_the_guest": 12}, "lowest_empty_orbital": {"eV": 4.05, "percent_on_the_guest": 47}}, "-1": {"nearest_atoms_Å": {"N": [2.0, 2.01, 2.02, 2.13]}, "guest_off_its_site_Å": 0.48, "largest_move_of_a_host_atom_Å": 1.07, "the_cell's_moment_μB": 1, "moment_on_the_guest_μB": 0.63, "highest_filled_orbital": {"eV": 1.08, "percent_on_the_guest": 32}, "lowest_empty_orbital": {"eV": 5.05, "percent_on_the_guest": 48}}, "-2": {"nearest_atoms_Å": {"N": [2.07, 2.08, 2.18, 2.19]}, "guest_off_its_site_Å": 0.59, "largest_move_of_a_host_atom_Å": 1.24, "the_cell's_moment_μB": 2, "moment_on_the_guest_μB": 1.42, "highest_filled_orbital": {"eV": 1.98, "percent_on_the_guest": 44}, "lowest_empty_orbital": {"eV": 6.24, "percent_on_the_guest": 60}}, "-3": {"nearest_atoms_Å": {"N": [2.06, 2.07, 2.21], "C": [2.57]}, "guest_off_its_site_Å": 0.78, "largest_move_of_a_host_atom_Å": 1.3, "the_cell's_moment_μB": 1, "moment_on_the_guest_μB": 0.72, "highest_filled_orbital": {"eV": 2.89, "percent_on_the_guest": 53}, "lowest_empty_orbital": {"eV": 7.11, "percent_on_the_guest": 51}}, "-4": {"nearest_atoms_Å": {"N": [1.95, 2.07], "Si": [2.32, 2.43]}, "guest_off_its_site_Å": 1.12, "largest_move_of_a_host_atom_Å": 1.01, "the_cell's_moment_μB": 0, "highest_filled_orbital": {"eV": 2.8, "percent_on_the_guest": 53}, "lowest_empty_orbital": {"eV": 7.66, "percent_on_the_guest": 0}}}}}, "structure": {"host": {"relaxed_in": "r²SCAN", "relaxed_by": "our DFT code", "cell": {"a": 5.467, "b": 13.926, "c": 4.85}, "sites": [["Si", "8b", 0.097, 0.2023, 0], ["C", "4a", 0, 0, 0.0491], ["N", "8b", 0.0282, 0.0856, 0.0553], ["N", "8b", 0.1257, 0.228, 0.6543]], "starting_structure": "a calculated one from the Materials Project"}, "defect_in_r²SCAN": {"supercell_vectors_Å": [[10.935, 0.0, 0.0], [5.467, -6.963, -7.274], [5.467, 6.963, -7.274]], "the_16_nearest_atoms_from_the_guest_by_charge_Å": {"+2": [["N", -1.06, -1.51, 0.39], ["N", 0.3, 0.99, -1.64], ["N", -1.19, 1.27, 0.87], ["N", 1.63, 0.74, 0.86], ["N", 1.59, -1.26, -1.64], ["C", -0.79, -2.72, 0.31], ["Si", 1.75, 0.34, -2.32], ["Si", 1.71, 0.3, 2.53], ["Si", -1.08, 1.76, -2.37], ["Si", -2.72, 1.6, 0.07], ["N", -2.5, 1.2, -1.58], ["Si", -0.98, 1.65, 2.55], ["Si", 2.84, 1.67, 0.05], ["N", 0.2, 0.66, 3.28], ["N", 1.95, -1.37, 2.6], ["N", 3.02, 1.21, -1.6]], "+1": [["N", -1.0, -1.47, 0.72], ["N", 0.3, 1.09, -1.61], ["N", -1.18, 1.33, 0.89], ["N", 1.67, 0.71, 0.88], ["N", 1.55, -1.21, -1.64], ["C", -0.75, -2.66, 0.53], ["Si", 1.72, 0.41, -2.3], ["Si", 1.72, 0.35, 2.56], ["Si", -2.69, 1.64, 0.12], ["Si", -1.08, 1.84, -2.33], ["N", -2.49, 1.25, -1.55], ["Si", -0.98, 1.68, 2.56], ["Si", 2.82, 1.71, 0.08], ["N", 0.21, 0.7, 3.31], ["C", 1.99, -2.36, -1.86], ["N", 3.02, 1.26, -1.58]], "0": [["N", 1.63, 0.68, 0.93], ["N", -1.23, 1.29, 0.92], ["N", -0.43, -1.45, 1.34], ["N", 0.21, 1.22, -1.6], ["N", 1.45, -1.12, -1.61], ["C", -0.53, -2.58, 0.89], ["Si", 1.6, 0.55, -2.26], ["Si", 1.67, 0.37, 2.62], ["Si", -2.71, 1.71, 0.15], ["Si", -1.13, 1.94, -2.31], ["Si", 2.73, 1.75, 0.12], ["Si", -1.03, 1.7, 2.56], ["N", -2.57, 1.37, -1.53], ["N", 0.16, 0.76, 3.36], ["C", 1.9, -2.26, -1.82], ["N", 2.94, 1.32, -1.54]], "-1": [["N", -1.16, 1.35, 0.96], ["N", 0.27, 1.26, -1.57], ["N", -0.31, -1.42, 1.44], ["N", 1.78, 0.76, 1.01], ["N", 1.55, -1.07, -1.61], ["C", -0.44, -2.53, 0.97], ["Si", 1.68, 0.62, -2.2], ["Si", -2.62, 1.77, 0.19], ["Si", -1.06, 2.0, -2.27], ["Si", 1.8, 0.47, 2.65], ["Si", -0.93, 1.75, 2.59], ["N", -2.52, 1.48, -1.5], ["Si", 2.83, 1.8, 0.21], ["C", 2.01, -2.2, -1.82], ["N", 0.28, 0.85, 3.41], ["N", 3.02, 1.4, -1.47]], "-2": [["N", 0.35, 0.96, -1.79], ["N", -0.54, -1.34, 1.51], ["N", 1.86, 0.83, 0.82], ["N", -1.05, 1.76, 0.8], ["C", -0.45, -2.4, 0.92], ["Si", 1.85, 0.62, -2.41], ["Si", 1.88, 0.62, 2.47], ["Si", -2.52, 1.95, 0.05], ["Si", -0.86, 1.94, -2.38], ["Si", -0.87, 1.93, 2.45], ["N", -2.39, 1.61, -1.65], ["N", 2.29, -1.02, -2.26], ["N", 0.39, 1.04, 3.24], ["Si", 2.91, 1.86, 0.04], ["N", -0.32, -3.5, 0.38], ["N", 3.11, 1.55, -1.65]], "-3": [["N", -1.69, -1.12, 0.05], ["C", -0.75, -1.96, 0.04], ["N", 1.71, 1.14, 0.59], ["N", 0.3, 1.04, -1.96], ["N", -1.18, 2.41, 0.67], ["Si", 1.7, 0.92, 2.24], ["N", -0.27, -3.14, 0.09], ["Si", 1.81, 0.86, -2.61], ["N", 0.23, 1.39, 3.04], ["Si", -0.87, 2.1, -2.51], ["Si", -1.01, 2.38, 2.29], ["N", 2.02, -0.7, 2.75], ["Si", -2.61, 2.36, -0.14], ["Si", 2.8, 2.16, -0.15], ["N", -2.43, 1.85, -1.8], ["N", 2.42, -0.75, -2.54]], "-4": [["N", 0.11, -1.97, -0.09], ["N", -0.56, 2.01, 0.38], ["Si", -0.25, 1.26, 1.92], ["Si", -1.89, 1.35, -0.47], ["N", 0.92, 0.01, -2.36], ["N", 2.51, 0.08, 0.36], ["N", -1.79, 0.97, -2.22], ["N", 1.05, 0.35, 2.8], ["Si", -0.19, 1.11, -2.88], ["C", 0.25, -3.14, -0.08], ["N", -3.14, 0.33, 0.31], ["Si", 2.51, -0.09, 1.99], ["N", -1.74, 0.81, 2.78], ["Si", -2.91, -0.11, 1.94], ["Si", 3.52, 1.09, -0.42], ["Si", 2.46, -0.18, -2.89]]}}}, "notes": {"on all the methods": ["Charges from +2 to −4 were calculated, in a supercell of 84 atoms whose images lie 10.9 Å apart. There, at one mean-value k-point, away from Γ, VASP relaxed 143 defect structures with PBEsol, and then, with r²SCAN, the best at each charge that the defect held. A relaxation stops, often at its first step in the second functional, once it is predicted to gain under 4 meV more in the first or 8 meV in the second (16 after its first step), and that gain is counted. One that runs out of steps may have up to 50 meV left. The size correction (after Kumagai and Oba) uses a static permittivity of 5.0 to 8.9 by axis. Of the structures in PBEsol, 84 began from random distortions, at charges of +2, +1, 0, −1, −2, −3 and −4, and three of these came to no usable end. Where PBEsol left other forms near the best there, the lowest few were relaxed in r²SCAN too. Last, eight in PBEsol began from the best structure of a nearby charge. That stage, with its finds carried to nearby charges, lowered the first supercell's own state by 0.35 eV at −3.", "With r²SCAN, VASP also ran the states that are stable or nearly so in a larger supercell, of 168 atoms whose images lie 13.9 Å apart, but at a charge of +2, a filled level lies too near an empty one there to be sure that it holds its electrons. So they all keep the first cell's energies, of which that state's is less sure than usual.", "An electron that might trap itself beside it wasn't sought.", "Only the nearest neighbours are listed, so longer bonds may be left out.", "Every value leaves out spin–orbit coupling, which in r²SCAN hardly changes the host's gap. It is strong in the 5d shell of Pt, so any level or spin that involves that shell is less sure.", "The host was relaxed with its symmetry kept. On a coarser k-mesh that both codes took, VASP's gap with the supercell's PAW files differs from our DFT code's in HSE06 by +0.001 eV (+0.0%), and in DD-RSH-CAM by +0.026 eV (+0.4%).", "DD-RSH-CAM's share of exact exchange comes from the electronic permittivity in r²SCAN, and wasn't made self-consistent. Fitted to the screening in the random-phase approximation on r²SCAN's bands, its inverse range is 1.31 Å⁻¹.", "The search can still miss a lower structure. In 91 settled defects of a random sample, twelve further random starting structures at each charge that they held lowered the least energy at some Fermi level by over 0.1 eV in 11, in r²SCAN's first supercell. The median of those falls was 0.4 eV (17% of the gap), and the largest 1.9 eV. Counting unstable charges too, 27 of 424 states fell by over 0.1 eV. This record's values include no such further random structures.", "At a charge of −3, the stage with random starts replaced the search's earlier state, for a gain of under 0.5 eV. That earlier state didn't go on to any larger supercell or hybrid, where it could be the lower. ", "To scale any error here, 0.1 eV is 1.7% of this crystal's gap in HSE06. The tests and other runs of ours that the methods' notes cite mostly used earlier builds of the programs."], "on r²SCAN": ["Aligned by the mean electrostatic potential, HSE06's valence-band top lies 0.61 eV below r²SCAN's, and its conduction-band bottom 0.23 eV above r²SCAN's, whose gap is 4.94 eV with the supercell's settings. Unless it is said below, a deep level stays put while those edges move, so its depth changes by that edge's shift.", "At a charge of 0, it has 5 N at 2.00 to 2.44 Å, where Si had 4 N at 1.69 to 1.73 Å, and lies 0.5 Å off the site, and one N atom has moved 1.0 Å off its site. At a charge of −1, with one unpaired electron and 65% of the atoms' spin on one Pt, it has 4 N at 2.02 to 2.18 Å, where Si had 4 N at 1.69 to 1.73 Å, and lies 0.6 Å off the site, and one N atom has moved 1.0 Å away from the defect's site. At a charge of +1, with one unpaired electron and 62% of the atoms' spin on one Pt and one N, it has 4 N at 1.92 to 2.01 Å, where Si had 4 N at 1.69 to 1.73 Å, and lies 0.4 Å off the site, and 2 N atoms have moved 0.7 to 0.8 Å off their sites. At a charge of +2, it has 4 N at 1.88 to 1.98 Å, where Si had 4 N at 1.69 to 1.73 Å, and lies 0.3 Å off the site, and 2 N atoms have moved 0.7 to 0.8 Å off their sites. At a charge of −2, with two unpaired electrons and 71% of the atoms' spin on one Pt, it has 4 N at 2.06 to 2.20 Å, where Si had 4 N at 1.69 to 1.73 Å, and lies 0.7 Å off the site, and one N atom has moved 1.3 Å away from the defect's site.", "By these energies the crystal can't form from N₂ at 1000 K and 1 bar (−1.03 eV for N), so, of the growths that its competing phases allow, the one that needs the least of that gas is taken, whether or not it is the best. These energies put the crystal 82 meV per atom above its competing phases of other formulas, so it is taken as level with them, which narrows the chemical potentials' range or fixes them.", "At a charge of 0 the defect can capture an electron from the conduction-band bottom, which frees 3.45 eV. The atoms then move, by 2.1 amu^½ Å in mass-weighted distance, and give 0.68 eV to phonons, so the emission peaks at 2.77 eV. Of that relaxation, 0.24 eV is the correction for the cell's size, mostly for the ions' polarisation beyond it. The motion and its forces are only those within the cell. By the forces that set off that motion, the phonons' mean energy is 103 meV, and so the Huang–Rhys factor is 6.6. That makes the band 0.62 eV wide at half its height in the cold, and 0.63 eV at 300 K. The two states' parabolas cross 2.8 eV up, which is the classical barrier to capture without light. Any error in HSE06's gap passes into these energies. Stiff modes rule the phonons' mean energy, so the Huang–Rhys factor is a lower bound. This isn't the light of a transition within Pt's own d or f shells, which wasn't calculated. The electron is taken from its band's edge, though by this method it first traps itself in this crystal, by 1.38 eV, which would lower the zero-phonon line by as much. In our tests of an earlier version of this method in GaN, emission peaks were 0.15 to 0.9 eV too low, or 4 to 26% of its gap.", "Where Pt has a partly filled d or f shell, its levels are less sure, since r²SCAN misplaces such a shell. That near the valence-band top, and at so high a charge, (+2/+1) may not lie in the gap at all, given the error of the correction for the cell's size.", "With the Fermi level less than 0.63 eV below the conduction-band bottom its energy is below zero, so it would form until it had pushed the Fermi level back. No growth is in equilibrium with so unstable a crystal. ", "The size correction reaches 4.0 eV, so the energy at a charge of −3 and −4 is less sure. The level (+2/+1) lies inside r²SCAN's own valence band, and would leave the gap if it moved with that edge to HSE06's. By this method, the last hole at a charge of +2 is bound hardly more deeply, if at all, than one that traps itself in the perfect crystal, which gains 0.30 eV with its self-interaction avoided. So it may belong or pass to the host, and that charge may not be stable. By this method, the last electron at a charge of −3 and −4 is bound hardly more deeply, if at all, than one that traps itself in the perfect crystal, which gains 1.38 eV with its self-interaction avoided. So it may belong or pass to the host, and those charges may not be stable. Its structure at a charge of −3 and −4 isn't described here, and may differ by bonds that are broken or made. HSE06 often makes so wide a gap too narrow, by a few tenths of an eV or, in the widest, by over 2 eV, so levels may lie further from one edge or both than is given, and one just inside the true gap may be missed. The edges' error also passes into the formation energies of charged states, and of those with a shallow or localised carrier.", "The chemical potentials rest on energies at 0 K in r²SCAN, by our DFT code, of the elements, the host and any competing phases, each relaxed within its symmetry and searched for lower magnetic states in small cells. Those phases were picked from lists of known and predicted crystals by earlier calculations and learned potentials' estimates, so one may have been missed. Unmeasured cells that seem to be only the host with a little of the guest weren't counted."], "on HSE06": ["Our DFT code then relaxed the perfect cell and 14 of the defect's structures in HSE06, on the same lattice. The perfect cell's atoms moved by up to 0.01 Å, which gained 0.07 eV, and the defect's structures were given the same moves beforehand. The valence-band top and the gap of 5.78 eV are HSE06's by our DFT code for the crystal's own cell, whose atoms were relaxed likewise, but on a k-mesh and with its symmetry kept. That widened the gap by 0.01 eV.", "At each structure's end our DFT code searched for a lower electronic state, with the net spin free. The atoms were held in that search, so it can miss a state that is lower only once they have moved. For the states that count it found none more than 0.03 eV lower.", "At a charge of +2 the defect was also relaxed from the structure and spin that it has in DD-RSH-CAM, which gave no clearly lower state that it holds tightly. At a charge of +1 the defect was also relaxed from the structure and spin that it has in DD-RSH-CAM, which gave no clearly lower state that it holds tightly. At a charge of 0 the defect was also relaxed from the structure and spin that it has in DD-RSH-CAM, which gave no clearly lower state that it holds tightly. At a charge of −1 the defect was also relaxed from the structure and spin that it has in DD-RSH-CAM, which gave no clearly lower state that it holds tightly. At a charge of −3 the defect was also relaxed from the structure and spin that it has in DD-RSH-CAM, which gave no clearly lower state that it holds tightly. At a charge of −4 the defect was also relaxed from the structure and spin that it has in DD-RSH-CAM, which gave no clearly lower state that it holds tightly.", "As the Fermi level rises through the gap, the defect's charge goes from +1 to 0, then −1, then −2, then −3, then −4. (+1/0) lies 0.62 eV above the valence-band top and 5.16 eV below the conduction-band bottom. (0/−1) lies 2.17 eV above the valence-band top and 3.62 eV below the conduction-band bottom. (−1/−2) lies 3.51 eV above the valence-band top and 2.28 eV below the conduction-band bottom. (−2/−3) lies 4.64 eV above the valence-band top and 1.14 eV below the conduction-band bottom. (−3/−4) lies 5.31 eV above the valence-band top and 0.47 eV below the conduction-band bottom.", "Counting from the valence-band top, the study from r²SCAN's energies, in HSE06's gap of 5.77 eV on r²SCAN's structure, has (+2/+1) at 0.06 eV; (+1/0) at 0.94 eV; (0/−1) at 2.32 eV; (−1/−2) at 3.56 eV; (−2/−3) at 4.59 eV; (−3/−4) at 5.39 eV.", "At a charge of 0, it has 4 N at 1.99 Å, where Si had 4 N at 1.69 to 1.73 Å, and lies 0.5 Å off the site, and 2 N atoms have moved 0.7 to 0.9 Å off their sites. At a charge of +1, with one unpaired electron and 62% of the atoms' spin on one Pt and one N, it has 4 N at 1.89 to 1.98 Å, where Si had 4 N at 1.69 to 1.73 Å, and lies 0.4 Å off the site, and 2 N atoms have moved 0.7 Å off their sites. At a charge of −1, with one unpaired electron and 60% of the atoms' spin on one Pt, it has 4 N at 2.01 to 2.15 Å, where Si had 4 N at 1.69 to 1.73 Å, and lies 0.5 Å off the site, and one N atom has moved 1.0 Å away from the defect's site. At a charge of −2, with two unpaired electrons and 66% of the atoms' spin on one Pt, it has 4 N at 2.06 to 2.20 Å, where Si had 4 N at 1.69 to 1.73 Å, and lies 0.6 Å off the site, and one N atom has moved 1.3 Å away from the defect's site. At a charge of −3, with one unpaired electron and 65% of the atoms' spin on one Pt, it has 3 N at 2.04 to 2.22 Å and 1 C at 2.19 Å, where Si had 4 N at 1.69 to 1.73 Å (of which 1 N is now 2.84 Å away), and lies 0.9 Å off the site, and one N atom has moved 1.4 Å away from the defect's site.", "The defect's own relaxation in HSE06 gained 0.13 eV at +2, 0.07 eV at +1, 0.05 eV at 0, 0.05 eV at −1, 0.03 eV at −2, 0.05 eV at −3 and 0.03 eV at −4.", "At a charge of −2 the defect can capture a hole from the valence-band top, which frees 3.51 eV. The atoms then move, by 6.1 amu^½ Å in mass-weighted distance, and give 0.76 eV to phonons, so the emission peaks at 2.75 eV. Of that relaxation, 0.21 eV is the correction for the cell's size, mostly for the ions' polarisation beyond it. The motion and its forces are only those within the cell. By the forces that set off that motion, the phonons' mean energy is 90 meV. That makes the band 0.61 eV wide at half its height in the cold, and 0.63 eV at 300 K. The two states' parabolas cross 2.5 eV up, which is the classical barrier to capture without light. Any error in HSE06's gap passes into these energies. Stiff modes rule the phonons' mean energy, and far softer ones the atoms' motion, so that Huang–Rhys factor can't be trusted. This isn't the light of a transition within Pt's own d or f shells, which wasn't calculated. This hybrid's light, as it's calculated here, wasn't checked against measurement.", "Where Pt has a partly filled d or f shell, its levels are less sure, since its starting structures and spins come from semilocal functionals, and a hybrid too can misplace such a shell.", "In the study in r²SCAN, the last electron at a charge of −3 and −4 is bound hardly more deeply, if at all, than one that traps itself in the perfect crystal, which gains 1.38 eV with its self-interaction avoided. So it may belong or pass to the host, and those charges may not be stable. HSE06 often makes so wide a gap too narrow, by a few tenths of an eV or, in the widest, by over 2 eV, so levels may lie further from one edge or both than is given, and one just inside the true gap may be missed.", "The search can miss holes that are trapped on separate anions, and the hybrid was given a further start for them only where its notes say so, on one choice of atoms. So a state with several holes may lie lower than any here, by some tenths of an eV or more, which would move or add levels on the valence band's side."], "on DD-RSH-CAM": ["Our DFT code then relaxed the perfect cell and 14 of the defect's structures in DD-RSH-CAM, on the same lattice. The perfect cell's atoms moved by up to 0.05 Å, which gained 0.36 eV, and the defect's structures were given the same moves beforehand. The valence-band top and the gap of 7.46 eV are DD-RSH-CAM's by our DFT code for the crystal's own cell, whose atoms were relaxed likewise, but on a k-mesh and with its symmetry kept. That widened the gap by 0.04 eV. DD-RSH-CAM's share of exact exchange falls from 100% at short range to 30% at long range, which is the inverse of the crystal's electronic permittivity, and is half way between at 0.4 Å.", "At each structure's end our DFT code searched for a lower electronic state, with the net spin free. The atoms were held in that search, so it can miss a state that is lower only once they have moved. At a charge of +2 the state that counts is that search's, with opposed moments and no net spin, and lies 0.22 eV below the state with no net spin from which the search began, which is part of its gain on relaxing.", "At a charge of +2 the defect was also relaxed from the structure and spin that it has in HSE06, which gave no clearly lower state that it holds tightly. At a charge of +1 the defect was also relaxed from the structure and spin that it has in HSE06, which gave no clearly lower state that it holds tightly. At a charge of 0 the defect was also relaxed from the structure and spin that it has in HSE06, which gave no clearly lower state that it holds tightly. At a charge of −1 the defect was also relaxed from the structure and spin that it has in HSE06, which gave no clearly lower state that it holds tightly. At a charge of −3 the defect was also relaxed from the structure and spin that it has in HSE06, which gave no clearly lower state that it holds tightly. At a charge of −4 the defect was also relaxed from the structure and spin that it has in HSE06, which gave no clearly lower state that it holds tightly.", "As the Fermi level rises through the gap, the defect's charge goes from +2 to +1, then 0, then −1, then −2, then −3, then −4. (+2/+1) lies 0.26 eV above the valence-band top and 7.19 eV below the conduction-band bottom. (+1/0) lies 1.35 eV above the valence-band top and 6.11 eV below the conduction-band bottom. (0/−1) lies 2.75 eV above the valence-band top and 4.70 eV below the conduction-band bottom. (−1/−2) lies 4.14 eV above the valence-band top and 3.32 eV below the conduction-band bottom. (−2/−3) lies 5.80 eV above the valence-band top and 1.66 eV below the conduction-band bottom. (−3/−4) lies 6.59 eV above the valence-band top and 0.86 eV below the conduction-band bottom.", "Counting from the valence-band top, the study from r²SCAN's energies, in HSE06's gap of 5.8 eV, has (+2/+1) at 0.06 eV; (+1/0) at 0.94 eV; (0/−1) at 2.32 eV; (−1/−2) at 3.56 eV; (−2/−3) at 4.59 eV; (−3/−4) at 5.39 eV. That puts (+2/+1) 5.72 eV, (+1/0) 4.84 eV, (0/−1) 3.45 eV, (−1/−2) 2.21 eV, (−2/−3) 1.19 eV and (−3/−4) 0.38 eV below HSE06's conduction-band bottom.", "At a charge of 0, it has 4 N at 1.96 to 2.00 Å, where Si had 4 N at 1.69 to 1.73 Å, and lies 0.4 Å off the site, and one N atom has moved 1.0 Å off its site. At a charge of +1, with one unpaired electron and 55% of the atoms' spin on one N, it has 4 N at 1.91 to 1.97 Å, where Si had 4 N at 1.69 to 1.73 Å, and lies 0.4 Å off the site, and one N atom has moved 0.9 Å off its site. At a charge of −1, with one unpaired electron and 63% of the atoms' spin on one Pt, it has 4 N at 2.00 to 2.13 Å, where Si had 4 N at 1.69 to 1.73 Å, and lies 0.5 Å off the site, and one N atom has moved 1.1 Å away from the defect's site. At a charge of +2, it has 4 N at 1.86 to 1.94 Å, where Si had 4 N at 1.69 to 1.73 Å, and lies 0.3 Å off the site, and one N atom has moved 0.8 Å off its site. At a charge of −2, with two unpaired electrons and 71% of the atoms' spin on one Pt, it has 4 N at 2.07 to 2.19 Å, where Si had 4 N at 1.69 to 1.73 Å, and lies 0.6 Å off the site, and one N atom has moved 1.2 Å away from the defect's site.", "The defect's own relaxation in DD-RSH-CAM gained 0.68 eV at +2, 0.32 eV at +1, 0.20 eV at 0, 0.23 eV at −1, 0.12 eV at −2, 0.41 eV at −3 and 0.20 eV at −4.", "At a charge of −2 the defect can capture a hole from the valence-band top, which frees 4.14 eV. The atoms then move, by 3.7 amu^½ Å in mass-weighted distance, and give 0.83 eV to phonons, so the emission peaks at 3.31 eV. Of that relaxation, 0.22 eV is the correction for the cell's size, mostly for the ions' polarisation beyond it. The motion and its forces are only those within the cell. By the forces that set off that motion, the phonons' mean energy is 98 meV. That makes the band 0.67 eV wide at half its height in the cold, and 0.69 eV at 300 K. The two states' parabolas cross 3.3 eV up, which is the classical barrier to capture without light. Any error in DD-RSH-CAM's gap passes into these energies. Stiff modes rule the phonons' mean energy, and far softer ones the atoms' motion, so that Huang–Rhys factor can't be trusted. This isn't the light of a transition within Pt's own d or f shells, which wasn't calculated. This hybrid's light, as it's calculated here, wasn't checked against measurement.", "Where Pt has a partly filled d or f shell, its levels are less sure, since its starting structures and spins come from semilocal functionals, and a hybrid too can misplace such a shell. That near the valence-band top, and at so high a charge, (+2/+1) may not lie in the gap at all, given the error of the correction for the cell's size.", "In the study in r²SCAN, the last hole at a charge of +2 is bound hardly more deeply, if at all, than one that traps itself in the perfect crystal, which gains 0.30 eV with its self-interaction avoided. So it may belong or pass to the host, and that charge may not be stable. In the study in r²SCAN, the last electron at a charge of −3 and −4 is bound hardly more deeply, if at all, than one that traps itself in the perfect crystal, which gains 1.38 eV with its self-interaction avoided. So it may belong or pass to the host, and those charges may not be stable.", "The search can miss holes that are trapped on separate anions, and the hybrid was given a further start for them only where its notes say so, on one choice of atoms. So a state with several holes may lie lower than any here, by some tenths of an eV or more, which would move or add levels on the valence band's side."]}, "run_times": ["HSE06 single point, with a search for lower states, in our DFT code, 2 runs (84 atoms): 262 to 325 s each on 8 vCPUs (AMD EPYC, Intel Xeon).", "HSE06 relaxation, with a search for lower states, in our DFT code, 15 runs (84 atoms): 236 to 2,706 s each on 8 vCPUs (AMD EPYC, Intel Xeon).", "HSE06 band edges of the host in our DFT code (14 atoms): 15 s on 16 vCPUs (AMD EPYC).", "HSE06 relaxation of the host's own cell in our DFT code (14 atoms): 46 s on 8 vCPUs (Intel Xeon).", "HSE06 band edges of the host in our DFT code (14 atoms): 40 s on 8 vCPUs (AMD EPYC).", "DD-RSH-CAM single point, with a search for lower states, in our DFT code, 2 runs (84 atoms): 283 to 641 s each on 8 vCPUs (AMD EPYC).", "DD-RSH-CAM relaxation, with a search for lower states, in our DFT code, 16 runs (84 atoms): 471 to 7,640 s each on 8 vCPUs (AMD EPYC, Intel Xeon).", "DD-RSH-CAM band edges of the host in our DFT code (14 atoms): 22 s on 16 vCPUs (AMD EPYC).", "DD-RSH-CAM relaxation of the host's own cell in our DFT code (14 atoms): 86 s on 8 vCPUs (AMD EPYC).", "DD-RSH-CAM band edges of the host in our DFT code (14 atoms): 120 s on 8 vCPUs (Intel Xeon).", "HSE06 single point of a reference in our DFT code, 2 runs (1 to 2 atoms): 13 to 16 s each on 8 vCPUs (AMD EPYC).", "r²SCAN single point, with a search for lower states, in our DFT code, 8 runs (84 atoms): 45 to 285 s each on 8 vCPUs (AMD EPYC, Intel Xeon).", "r²SCAN single point of a reference in our DFT code, 2 runs (1 to 2 atoms): 2 to 3 s each on 8 vCPUs (AMD EPYC).", "G₀W₀ of the host in our DFT code (14 atoms): 13 s on 16 vCPUs (AMD EPYC).", "G₀W₀ of a doped supercell in our DFT code, 3 runs (84 atoms): 57 to 202 s each on 16 vCPUs (AMD EPYC)."]}